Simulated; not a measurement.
{"formula": "KLiIn2O4", "space_group": "Cmcm", "property": "refractive index and optical absorption", "method": {"name": "r²SCAN by independent particles, moved to HSE06's gap, without excitons, local fields, phonons or spin–orbit coupling", "program": "dft", "known_error": "In our tests on 54 crystals with direct gaps over 1.2 eV, it missed the refractive index measured below the gap by 3% on average, while Abbe numbers were about a quarter too high, and absorption near the edge was often only half the measured."}, "notes": ["The onsets share the error of HSE06's gap. In our tests on 31 oxides and halides of Zn, Cd, Ga, In, Ge, Sn or Sb, HSE06's gap was nearly always narrower than the measured one, by 0.55 eV on average.", "The remaining notes are on the crystal's structure and ground state.", "The gap of an oxide of Zn, Cd, In or tetravalent Sn in r²SCAN is often half the real one."], "structure": {"cell": {"a": 3.3, "b": 10.957, "c": 11.174}, "sites": [["K", "4c", 0, 0.1013, 0.25], ["Li", "4c", 0, 0.8235, 0.25], ["In", "8f", 0, 0.3655, 0.0588], ["O", "4a", 0, 0, 0], ["O", "4c", 0, 0.4099, 0.25], ["O", "8f", 0, 0.2577, 0.6028]], "relaxed_in": "r²SCAN", "starting_structure": "a calculated one from the Alexandria database"}, "values": {"refractive_index_at_long_wavelengths": 1.94, "electronic_permittivity": 3.77, "refractive_index_at_589_nm": 2.01, "refractive_index_at_589_nm_by_polarisation": {"along a": 2.01, "along b": 2.0, "along c": 2.01}, "birefringence_at_long_wavelengths": 0.016, "birefringence_at_589_nm": 0.012, "abbe_number": null, "onset_of_direct_absorption_at_1_per_μm_eV": 2.91, "onset_above_band_gap_eV": 0.33, "onset_of_direct_absorption_at_10_per_μm_eV": 4.06, "direct_absorption_at_589_nm_per_μm": 0, "efficiency_of_an_ideal_solar_cell_0.5_μm_thick_by_direct_absorption_percent": 5.1}, "ground_state": {"method": "r²SCAN", "program": "dft", "energy_above_hull_meV_per_atom": 44, "magnetic_order": "none"}, "notes_on_the_results": {"notes": ["Every transition is moved up by 0.89 eV, which makes the least direct gap 2.72 eV, as in HSE06. The band gap in HSE06 is 2.58 eV, and without phonons nothing is absorbed between the two.", "The transition across r²SCAN's least direct gap, at Γ, is weak: its Kane energy 2|p|²/m is 0.28 eV, as a mean over polarisations (0.84 along a, 0.00 along b and 0.00 along c). The first transition at that point whose mean Kane energy is 1 eV or more lies 0.46 eV higher.", "Some polarisation reaches 1 per μm at 2.87 eV, and at 3.17 eV all of them do, a spread of 0.30 eV. By axis, it is first reached at 2.92 eV along a, 2.87 eV along b and 3.17 eV along c.", "Up to 10 eV, the mean ε₂, smoothed by 0.1 eV, has a peak of 3.9 at 9.0 eV.", "The mean index rises by 0.0623 from 656 to 486 nm, for an Abbe number of 16.2, which doesn't count, since the crystal absorbs at or near those wavelengths.", "Sunlight (AM1.5G) offers 5.2 mA/cm² above the band gap of 2.58 eV, of which a film 500 nm thick on a mirror, with no reflection at its front, absorbs 2.4 by direct transitions. With only the radiative loss of a perfect absorber with that gap, a film's efficiency would be 5.1%."]}, "run_times": {"this_property": ["HSE06 single point with band energies (16 atoms, 54 k-points, bands at 6 k-points): 38 s on 16 vCPUs (Intel Xeon).", "r²SCAN single point with independent-particle optics (16 atoms, 80 k-points, 40-point k-mesh for the optics, 108 bands, k·p interpolation between the k-points): 62 s on 4 vCPUs (Intel Xeon).", "r²SCAN single point with independent-particle optics (16 atoms, 80 k-points, 1 k-point for the optics, 23 empty bands): 20 s on 4 vCPUs (Intel Xeon).", "Together these used 16 vCPU-minutes."]}}